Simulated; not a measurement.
{"formula": "Ag2Cd3P10", "space_group": "R3m", "property": "point defect", "of": {"defect": "As on P's site", "site": ["P", "9b", 0.1773, 0.8227, 0.2408]}, "method": {"name": "HSE06 supercell at one k-point, with the atoms held where r²SCAN left them after a search in PBEsol, and corrected for its size", "program": "VASP 6.6.1, with our DFT code for the band gap and the permittivities, and pydefect 0.10.1 for the correction"}, "notes": ["VASP then ran HSE06 on one of the defect's structures and on the perfect cell, with the atoms held. Those are the states that were stable in r²SCAN or might become so, and the hybrid hasn't tested any other charge. The valence-band top is the perfect cell's highest level, moved by r²SCAN's step from its k-point to the true top, and the gap of 1.5 eV is HSE06's by our DFT code.", "An electron that might trap itself beside it wasn't sought. Only the nearest neighbours are listed, so longer bonds may be left out.", "The remaining notes are on the crystal's structure and ground state.", "The gap in r²SCAN is typically 20 to 30% too narrow, by our tests."], "values": {"host_band_gap_eV": 1.53, "stable_charges": [0], "transition_levels": []}, "structure": {"cell": {"a": 7.642, "c": 18.471}, "sites": [["Ag", "3a", 0, 0, 0], ["Ag", "3a", 0, 0, 0.4004], ["Cd", "9b", 0.1288, 0.8712, 0.8713], ["P", "3a", 0, 0, 0.5343], ["P", "9b", 0.1598, 0.8402, 0.7293], ["P", "9b", 0.1773, 0.8227, 0.2408], ["P", "9b", 0.1782, 0.8218, 0.3592]], "relaxed_in": "r²SCAN", "starting_structure": "a guess, made by putting other elements into another crystal's structure, and relaxing or resizing it with learned potentials"}, "ground_state": {"method": "r²SCAN", "program": "our DFT code", "energy_above_hull_meV_per_atom": 0, "magnetic_order": "none"}, "notes_on_the_results": {"notes": ["Charges from +2 to −2 were calculated, in a supercell of 60 atoms whose images lie 10.8 Å apart. There, at one mean-value k-point, away from Γ, VASP relaxed 18 defect structures with PBEsol, and then, with r²SCAN, the best at each charge that the defect held. A relaxation stops, often at its first step in the second functional, once it is predicted to gain under 4 meV more in the first or 8 meV in the second, and that gain is counted. One that runs out of steps may have up to 50 meV left. The size correction (after Kumagai and Oba) uses a static permittivity of 12.7 to 12.9 by axis. Of three sites it is on the one that is lowest at a charge of 0, by 0.19 and 0.22 eV in PBEsol. Its other charges were started only there, and on another site its levels may differ. Of the four sites that P has, only three were calculated.", "The defect is neutral at every Fermi level, with no level found in the gap. No positive state was found to be stable in the gap. No negative state was found to be stable in the gap.", "Counting from the valence-band top, the study from r²SCAN's energies, in the same gap, has no level in the gap.", "At a charge of 0, it has 2 P at 2.30 Å and 2 Cd at 2.68 Å, where P had 2 P at 2.19 Å and 2 Cd at 2.63 Å."], "on_the_method": {"known_error": "This sort of defect wasn't checked systematically, but donors' levels deeper than 0.1 eV were 0.3 eV from measured ones on average, and anion vacancies' 0.5 eV."}}, "run_times": {"this_property": ["Our DFT code, r²SCAN single point (15 atoms, 3×3×3 k-mesh): 4 s on 4 vCPUs (AMD EPYC).", "Our DFT code, HSE06 single point with band energies (15 atoms, 4×4×4 k-mesh, bands at 1 k-point): 99 s on 16 vCPUs (Intel Xeon).", "Our DFT code, r²SCAN single point with band energies (15 atoms, 4×4×4 k-mesh, bands at 4 k-points): 8 s on 4 vCPUs (AMD EPYC).", "Our DFT code, r²SCAN DFPT Γ-point phonons, permittivity and Born charges with their ground state (15 atoms, 4×4×4 k-mesh, further k-points of its own for the field's response): 64 s on 16 vCPUs (Intel Xeon).", "pydefect, finite-size charge corrections, 14 runs: 2 to 3 s each on 4 vCPUs (Intel Xeon), summing to 32 s.", "Its runs, timed or not, include those on the perfect crystal, and the semilocal search for the defect's structures."]}}